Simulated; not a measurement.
{"formula": "SbNS2Cl6", "space_group": "Immm", "property": "Mössbauer parameters", "of": {"nucleus": "121Sb"}, "method": {"name": "r²SCAN+rVV10", "program": "dft", "known_error": "In our tests its isomer shifts missed 16 measured ones by 0.5 mm/s on average, and its quadrupole couplings missed 83 measured ones of various elements, three of them Sb's, by 10% in the median."}, "notes": ["The parameters are for atoms at rest. Velocities are for the γ ray of 37.13 keV. The coupling is eQVzz, for the ground level's tabulated quadrupole moment Q of −543 mb (Stone, IAEA, INDC(NDS)-0833, 2021).", "The isomer shift is against InSb, from the density at the nucleus by a straight line that is fitted to the measured shifts of 16 sites. In our tests that line put InSb itself at +0.47 mm/s, and not at zero. How well it ranks similar crystals hasn't been tested.", "Spin–orbit coupling is left out, which can move the gradients at and beside Sb. In our tests it moved some heavy elements' by next to nothing, and Bi's in Bi₂Se₃ by over half."], "caution": "The crystal's structure or ground state is in some doubt; see the notes after the results.", "values": {"sites": {"Sb": {"isomer_shift_mm_per_s": 4.7, "quadrupole_coupling_mm_per_s": 0.87, "Vzz_1e21_V_per_m2": -1.98, "asymmetry": 0.31, "Vzz_axis": "along b (towards a neighbouring Cl)"}}}, "structure": {"cell": {"a": 6.994, "b": 7.884, "c": 9.14}, "sites": [["Sb", "2a", 0, 0, 0], ["N", "2c", 0.5, 0.5, 0], ["S", "4h", 0, 0.1894, 0.5], ["Cl", "4g", 0, 0.3014, 0], ["Cl", "8m", 0.2452, 0, 0.1834]], "relaxed_in": "r²SCAN+rVV10", "starting_structure": "a measured one from the Crystallography Open Database"}, "ground_state": {"method": "r²SCAN+rVV10", "program": "dft", "energy_above_hull_meV_per_atom": 72, "magnetic_order": "none"}, "notes_on_the_results": {"notes": ["By Löwdin's projections, Sb's valence shell holds 1.27 s and 2.17 p electrons, of which the p orbital along the axis of Vzz holds 0.72 electrons, and the two across it 0.72 each on average. These counts move charge from anions to cations, so they compare only between sites with like neighbours, and to about 0.03 electron. In our tests an imbalance of under 0.2 electron followed the gradient poorly. In a few test crystals an s electron was worth about −19 mm/s of shift, and a p electron +1.", "The remaining notes are on the crystal's structure and ground state.", "In our tests on crystals of molecules, so narrow a gap in r²SCAN+rVV10 was typically 25 to 40% narrower than HSE06's, which may itself be too narrow."]}, "run_times": {"this_property": ["r²SCAN+rVV10 single point with electric field gradients (10 atoms, 144 k-points): 16 s on 4 vCPUs (AMD EPYC).", "r²SCAN+rVV10 single point (10 atoms, 144 k-points): 20 s on 4 vCPUs (AMD EPYC).", "Together these used 2.4 vCPU-minutes."]}}